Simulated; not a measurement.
{"formula": "PdC6N4H8Cl2", "space_group": "P-1", "property": "orbital make-up of the electronic states", "method": {"name": "r²SCAN+rVV10, with Löwdin's projections of the states", "program": "our DFT code", "known_error": "In our tests on 61 crystals, our DFT code and VASP agreed within 0.05 eV on a centre and 1 point on a share nine times in ten, but another choice of orbitals often changes a share by 10 to 60% of itself, and typically moves a centre by 0.1 eV, or by 0.3 for an early metal's d and 0.7 for a metal's p."}, "notes": ["Our DFT code projects the states on free atoms' orbitals, made orthogonal by Löwdin's method, and our own script averages over energy, so counts and shares are approximate.", "A shell's centre is the mean energy of the middle 80% of its filled states, over all its element's atoms, and its marks are the means around their 10% and 90% points. Its count includes its share of the bonds, so a formally empty shell has one too.", "Energies are from the valence-band top, and states are counted down to −12 eV. A shell may have gaps between its marks, so its centre is a mean and needn't be a level. Weight in a distant band can pull a mark far out, and the centre too.", "The shares of the highest filled and the lowest empty state are means over any states that are degenerate with them. Those within 0.3 eV can differ, since a flatter band nearby can outweigh that state.", "The rest of the states lies in shells that aren't named, such as most elements' outer s, or in no orbital, as between the atoms. Most metals' empty p shells aren't projected on, so their neighbours' counts and shares take in part of that weight.", "The remaining notes are on the crystal's structure and ground state.", "In a crystal of molecules, the gap in r²SCAN+rVV10 was typically 35 to 45% narrower than by G₀W₀ in our tests."], "caution": "Some of these results are doubtful; see the notes after them.", "structure": {"cell": {"a": 3.798, "b": 7.124, "c": 8.642, "alpha": 93.48, "beta": 101.39, "gamma": 91.6}, "sites": [["Pd", "1a", 0, 0, 0], ["C", "2i", 0.2908, 0.7707, 0.5873], ["C", "2i", 0.388, 0.6131, 0.6692], ["C", "2i", 0.4681, 0.9223, 0.6842], ["N", "2i", 0.3381, 0.1393, 0.1835], ["N", "2i", 0.3916, 0.3273, 0.1948], ["H", "2i", 0.1185, 0.776, 0.4726], ["H", "2i", 0.2694, 0.4031, 0.1048], ["H", "2i", 0.3197, 0.4653, 0.6432], ["H", "2i", 0.4659, 0.0707, 0.6679], ["Cl", "2i", 0.0294, 0.7303, 0.1386]], "relaxed_in": "r²SCAN+rVV10", "starting_structure": "a measured one from the Crystallography Open Database"}, "values": {"filled_shells": {"Pd 4d": {"electrons_per_atom": 8.7, "centre_eV": -1.69, "lower_mark_eV": -4.7, "upper_mark_eV": -0.2}, "C 2p": {"electrons_per_atom": 2.9, "centre_eV": -5.05, "lower_mark_eV": -10.0, "upper_mark_eV": -1.2}, "N 2p": {"electrons_per_atom": 3.3, "centre_eV": -5.96, "lower_mark_eV": -10.5, "upper_mark_eV": -1.4}, "H 1s": {"electrons_per_atom": 0.6, "centre_eV": -7.24, "lower_mark_eV": -10.6, "upper_mark_eV": -4.9}, "Cl 3p": {"electrons_per_atom": 5.5, "centre_eV": -2.1, "lower_mark_eV": -3.9, "upper_mark_eV": -0.5}}, "shares_within_0.3_eV_of_the_valence_band_top_percent": {"Pd 4d": 58, "Cl 3p": 29, "C 2p": 4, "N 2p": 4, "the rest": 4}, "shares_within_0.3_eV_of_the_conduction_band_bottom_percent": {"Pd 4d": 46, "Cl 3p": 26, "N 2p": 12, "C 2p": 2, "H 1s": 1, "the rest": 14}, "shares_of_the_highest_filled_state_percent": {"Pd 4d": 70, "N 2p": 8, "C 2p": 7, "Cl 3p": 7, "the rest": 8}, "shares_of_the_lowest_empty_state_percent": {"Pd 4d": 46, "Cl 3p": 26, "N 2p": 11, "H 1s": 2, "C 2p": 1, "the rest": 14}}, "ground_state": {"method": "r²SCAN+rVV10", "program": "our DFT code", "energy_above_hull_meV_per_atom": 268, "magnetic_order": "none"}, "notes_on_the_results": {"notes": ["What a shell has below the lowest energy that is counted, as in the 2s bands of N, O and F, is left out, so its count can be short. That limit may run through a band here, so the marks and centres of C 2p, N 2p and H 1s may depend on it.", "The remaining notes are on the crystal's structure and ground state.", "Its volume ends 6% smaller and its cell's a ends 7% shorter than in the measured structure from which it began. The calculation leaves out thermal and zero-point expansion."]}, "run_times": {"this_property": ["Our DFT code, r²SCAN+rVV10 single point with density of states (21 atoms, 84 k-points, 840-point k-mesh for the density of states): 35 s on 16 vCPUs (AMD EPYC)."]}}